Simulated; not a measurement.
{"formula": "In2Se2S", "space_group": "C2/m", "property": "point defect", "of": {"defect": "Se vacancy", "site": ["Se", "4i", 0.4396, 0, 0.7226]}, "method": {"name": "r²SCAN+rVV10 supercell at one k-point, searched from several starting structures in PBEsol, corrected for its size, and set against HSE06's band edges", "program": "VASP 6.6.1, with our DFT code for the band edges and the permittivity, and pydefect 0.10.1 for the correction", "known_error": "Seven anion vacancies' levels were 0.6 eV from measured ones on average; formation energies were 0.5 eV off for Schottky and Frenkel pairs, nearly all in halides, and a like calculation of neutral oxygen vacancies was 0.8 eV off."}, "notes": ["The remaining notes are on the crystal's structure and ground state.", "The gap in r²SCAN+rVV10 is typically 20 to 30% too narrow, by our tests."], "caution": "Some of these results are doubtful; see the notes after them.", "values": {"stable_charges": null, "transition_levels": null, "formation_energy_with_fermi_level_at_valence_band_top_eV": null, "formation_energy_with_fermi_level_in_mid_gap_eV": null}, "structure": {"cell": {"a": 20.118, "b": 3.967, "c": 6.797, "beta": 88.14}, "sites": [["In", "4i", 0.1189, 0, 0.4444], ["In", "4i", 0.3357, 0, -0.0011], ["Se", "4i", 0.1009, 0, 0.8141], ["Se", "4i", 0.4396, 0, 0.7226], ["S", "4i", 0.2209, 0, 0.2099]], "relaxed_in": "r²SCAN+rVV10", "starting_structure": "a calculated one from the Alexandria database"}, "ground_state": {"method": "r²SCAN+rVV10", "program": "our DFT code", "energy_above_hull_meV_per_atom": 45, "magnetic_order": "none"}, "notes_on_the_results": {"notes": ["The perfect crystal gains by a distortion that a defect or a carrier set off in another calculation, so it is probably unstable at 0 K, and these numbers are for the undistorted form.", "Charges from +2 to 0 were calculated, in a supercell of 50 atoms whose images lie 10.4 Å apart. There, at one mean-value k-point, away from Γ, VASP relaxed eight defect structures with PBEsol, and then, with r²SCAN+rVV10, the best at each charge that the defect held. A relaxation stops, often at its first step in the second functional, once it is predicted to gain under 4 meV more in the first or 8 meV in the second, and that gain is counted. One that runs out of steps may have up to 50 meV left. The size correction (after Kumagai and Oba) uses a static permittivity of 8.2 to 15.2 by axis. Of two sites it is on the one that is lowest at a charge of +2, by 0.04 eV in PBEsol. Its other charges were started only there, and on another site its levels may differ.", "The band edges are HSE06's, by our DFT code, 2.0 eV apart. Aligned by the mean electrostatic potential, HSE06's valence-band top lies 0.28 eV below r²SCAN+rVV10's, and its conduction-band bottom 0.16 eV above r²SCAN+rVV10's, whose gap is 1.55 eV with the supercell's settings. Unless it is said below, a deep level stays put while those edges move, so its depth changes by that edge's shift.", "The defect's levels aren't settled, since at a charge of +1 the whole cell rearranged. Started from the same rearrangement, the perfect supercell gains nothing that matters in PBEsol, so the rearrangement is the defect's own, and reaches too far for this cell.", "The study goes on without counting those runs of the defect, so none of the numbers below is settled. As the Fermi level rises through the gap, the defect's charge goes from +2 to 0. (+2/0) lies 0.72 eV above the valence-band top and 1.27 eV below the conduction-band bottom. It takes more than one electron at once (negative U), and there the charge +1 lies 0.37 eV higher.", "At a charge of +2, its 3 nearest In (at first 2.59 to 2.77 Å away) move by 0.4 to 0.7 Å outwards. At a charge of 0, its 3 nearest In (at first 2.59 to 2.77 Å away) move by up to 0.5 Å outwards and 0.4 Å inwards.", "Formation energy, not settled: 0.97 eV with the Fermi level in mid-gap (−0.46 eV at the valence-band top and 0.97 eV at the conduction-band bottom), under the conditions of growth that favour the defect most, with a chemical potential, counted from the element at 0 K, of −0.75 eV for Se, in equilibrium with solid In₂Se₃ (structure by analogy) and solid InSe from the Materials Project. Under the conditions that favour it least, it costs 0.75 eV more. Where the energy is below zero, the defect would form until it had moved the Fermi level. These energies put the crystal 45 meV per atom above its competing phases of other formulas, so it is taken as level with them, which narrows the chemical potentials' range or fixes them.", "At a charge of +1 the defect can capture a hole from the valence-band top, which frees 1.08 eV. Its luminescence isn't settled, since its levels aren't, so these numbers are only for information. The atoms then move, by 12.5 amu^½ Å in mass-weighted distance, and give 1.12 eV to phonons, which is more than that, so it gives off no light. Of that relaxation, 0.08 eV is the correction for the cell's size, mostly for the ions' polarisation beyond it. The motion and its forces are only those within the cell. By the forces that set off that motion, the phonons' mean energy is 11 meV, and so the Huang–Rhys factor is 105. The two states' parabolas cross 0.00 eV up, which is the classical barrier to capture without light. Any error in HSE06's gap passes into these energies. This capture is at the level (+2/+1), 1.08 eV above the valence-band top and 0.91 eV below the conduction-band bottom. That isn't among the levels above, since the state at a charge of +1 misses being stable by 0.37 eV where it comes nearest. In that state, with one unpaired electron and 68% of the atoms' spin on two In, two Se and one S, its 3 nearest In (at first 2.59 to 2.77 Å away) move by up to 0.5 Å outwards and 0.1 Å inwards.", "At a charge of +1 at least one starting structure didn't settle, or rearranged the whole cell, and is left out. No run was made at a negative charge, since the search stops where PBEsol shows no level of the defect's own for more electrons, so such a state isn't ruled out.", "These further numbers aren't settled. Another state at a charge of +1 isn't counted, since the whole cell rearranged. If it is counted, then by r²SCAN+rVV10's own states, at +2, +1 and 0, the uncounted state at a charge of +1 misses being stable by 0.11 eV. A carrier in a wide orbital is counted from its band edge there, and moves with it from r²SCAN to HSE06. The energy of so spread an electron depends on the cell. At its one k-point, the perfect crystal's lowest empty level lies 0.45 eV above the conduction-band bottom.", "The remaining notes are on the crystal's structure and ground state.", "The crystal's relaxation moved far from the starting structure."]}, "run_times": {"this_property": ["Our DFT code, r²SCAN single point, 2 runs (10 atoms): 8 s (36 k-points) and 16 s (144 k-points) on 4 vCPUs (AMD EPYC).", "Our DFT code, r²SCAN single point with band energies (10 atoms, 36 k-points, bands at 99 k-points): 9 s on 16 vCPUs (AMD EPYC).", "Our DFT code, r²SCAN single point with band energies, 2 runs (10 atoms, 36 k-points): 8 s (bands at 15 k-points) and 17 s (bands at 59 k-points) on 4 vCPUs (AMD EPYC).", "Our DFT code, HSE06 single point with band energies (10 atoms, 36 k-points, bands at 6 k-points): 94 s on 16 vCPUs (Intel Xeon).", "Our DFT code, r²SCAN single point with band energies (10 atoms, 100 k-points, bands at 4 k-points): 13 s on 4 vCPUs (Intel Xeon).", "Our DFT code, r²SCAN DFPT Γ-point phonons, permittivity and Born charges with their ground state (10 atoms, 60 k-points, 240-point k-mesh for the density and further k-points of its own for the field's response): 96 s on 16 vCPUs (Intel Xeon).", "pydefect, finite-size charge corrections, 10 runs: 2 to 3 s each on 4 vCPUs (AMD EPYC), summing to 23 s.", "Its runs, timed or not, include those on the perfect crystal, and any on an element, but not those behind its hull of competing phases."]}}